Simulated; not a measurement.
{"material": "amorphous Al₀.₅Ho₀.₅O₀.₉₁N₀.₃₉ on GaN", "family": "amorphous insulators on GaN and silicon carbide", "design": {"channel": "GaN", "host": "Al", "guest": "Ho", "share": 0.5, "nitrogen": 0.3}, "what": "one periodic stack of amorphous Al₀.₅Ho₀.₅O₀.₉₁N₀.₃₉ and GaN(0001), with two interfaces", "formula": "Al25Ga120Ho25H18N142O51", "method": "Quenched from the melt with the learned potential PET-MAD, and partly relaxed in r²SCAN (our DFT code) with the channel's inner planes held. The barriers use this stack's line-up, HSE06 edges for the channel, and dielectric-dependent PBE0 edges for the vibrating glass. The channel is two mirrored halves, whose backs are capped with hydrogen and face each other across a gap.", "check_against_measurements": {"summary": "Barriers for holes were compared with 18 photoemission values from three groups, mostly of simple oxides on GaN. A change of insulator within one group's values was 0.63 eV off, against 1.03 eV for predicting no change, but among the metal oxides alone it was hardly better than predicting no change. Barriers for electrons failed the same check (1.6 eV off, no better than no change), and oxynitrides, the interface's own dipole and the other properties are unchecked.", "properties": {"barrier for holes": {"bar": "missed, with an error in a change of 0.63 eV, where 0.5 was allowed and predicting no change gives 1.03", "least_change_taken_as_resolved": "0.65 eV"}}, "failed": {"barrier for electrons": "an error in a change of 1.63 eV, against a bar of 0.50 and 1.60 for predicting no change"}}, "known_limit": "Against 12 measured cases on GaN and SiC, ten of this method's conduction edges were within about 0.8 eV, as often high as low. MgO's was about 3 eV too low, and that of an oxide of Al and Ti 1.5 eV too high. So a change in the barrier for electrons between insulators was no better than predicting none. Where our DFT code holds a lanthanide's 4f shell in the core, it uses pslibrary's PAW files with an added f projector. That projector was set by agreement with VASP, so a repeat in VASP isn't wholly independent.", "caveats": ["The learned potential treated Ho as Y. DFT has Ho with its 4f shell in the core, so the edges leave out any 4f levels.", "By our own rule, a cell is partly crystallised if its cations' strongest Bragg peak is over half a perfect crystal's. Glassy ones have 0.15 to 0.4 of it, and some lie between.", "The hybrid's gaps of these glasses can miss those of real films by about 2 eV either way. Silica's is 9.9 eV against a measured 8.9 (Afanas'ev and Stesmans, 2000), and MgO's barriers on GaN are 2.3 eV for holes and 0.1 for electrons, against a measured 1.2 and 2.8 (Supardan and colleagues, 2019)."], "against_photoemission": "This very pair wasn't compared. In the check's Al₂O₃ on GaN, the insulator's conduction edge over the channel's valence edge is 0.13 eV above the median of 3 series of measurements (whose values span 0.8 eV), and the barrier for holes is within 0.1 eV of the median of 2 series of measurements (whose values span 0.8 eV). In the check's Al₀.₆₄Ti₀.₃₆O₁.₆₈ on GaN, the insulator's conduction edge over the channel's valence edge is 1.55 eV above one group's measured value, and the barrier for holes is 0.66 eV above one group's measured value. Nitrogen moves the valence edge, and this design may miss by another amount.", "quench_ps": 13.8, "partly_crystallised": false, "strongest_bragg_peak_of_the_cations": 0.183, "barriers_ev": {"electrons": 1.034, "holes": 0.261}, "r2scan_gap_at_one_k_point_ev": 2.023, "largest_force_left_ev_angstrom": 0.047, "structure_from_learned_potential": {"lattice_angstrom": [[9.567, 5.524, 0.0], [-9.567, 5.524, 0.0], [0.0, 0.0, 46.22]], "sites_fractional": [["Ga", 0.9908, 0.4933, 0.6082], ["Ga", 0.1626, 0.8338, 0.6068], ["Ga", 0.9972, 0.0019, 0.6101], ["Ga", 0.1685, 0.3337, 0.6068], ["Ga", 0.3279, 0.6635, 0.6082], ["Ga", 0.3271, 0.1661, 0.6058], ["Ga", 0.4925, 0.4971, 0.6036], ["Ga", 0.6648, 0.8332, 0.6071], ["Ga", 0.4964, 0.9942, 0.605], ["Ga", 0.6564, 0.3263, 0.6038], ["Ga", 0.8323, 0.6636, 0.6078], ["Ga", 0.834, 0.1645, 0.6102], ["N", 0.1571, 0.6624, 0.5943], ["N", 0.3298, 0.9982, 0.5925], ["N", 0.1602, 0.1643, 0.5928], ["N", 0.3279, 0.5014, 0.5918], ["N", 0.4966, 0.8284, 0.5931], ["N", 0.4947, 0.3313, 0.5911], ["N", 0.6658, 0.6653, 0.5937], ["N", 0.8321, 0.0003, 0.5941], ["N", 0.6661, 0.1615, 0.593], ["N", 0.8274, 0.495, 0.5933], ["N", 0.9961, 0.8342, 0.5945], ["N", 0.9987, 0.332, 0.5944], ["Ga", 0.1653, 0.6658, 0.5515], ["Ga", 0.3327, 0.9997, 0.5505], ["Ga", 0.1652, 0.1659, 0.5509], ["Ga", 0.3318, 0.5004, 0.5502], ["Ga", 0.4996, 0.8321, 0.5509], ["Ga", 0.4991, 0.3328, 0.5496], ["Ga", 0.6674, 0.6671, 0.551], ["Ga", 0.8339, 0.0007, 0.5517], ["Ga", 0.6675, 0.1654, 0.5508], ["Ga", 0.8335, 0.5, 0.5508], ["Ga", 0.9996, 0.8343, 0.5516], ["Ga", 0.9996, 0.333, 0.5516], ["N", 0.0, 0.5, 0.537], ["N", 0.1667, 0.8333, 0.537], ["N", 0.0, 0.0, 0.537], ["N", 0.1667, 0.3333, 0.537], ["N", 0.3333, 0.6667, 0.537], ["N", 0.3333, 0.1667, 0.537], ["N", 0.5, 0.5, 0.537], ["N", 0.6667, 0.8333, 0.537], ["N", 0.5, 0.0, 0.537], ["N", 0.6667, 0.3333, 0.537], ["N", 0.8333, 0.6667, 0.537], ["N", 0.8333, 0.1667, 0.537], ["Ga", 0.0, 0.5, 0.4947], ["Ga", 0.1667, 0.8333, 0.4947], ["Ga", 0.0, 0.0, 0.4947], ["Ga", 0.1667, 0.3333, 0.4947], ["Ga", 0.3333, 0.6667, 0.4947], ["Ga", 0.3333, 0.1667, 0.4947], ["Ga", 0.5, 0.5, 0.4947], ["Ga", 0.6667, 0.8333, 0.4947], ["Ga", 0.5, 0.0, 0.4947], ["Ga", 0.6667, 0.3333, 0.4947], ["Ga", 0.8333, 0.6667, 0.4947], ["Ga", 0.8333, 0.1667, 0.4947], ["N", 0.1667, 0.6667, 0.4808], ["N", 0.3333, 1.0, 0.4808], ["N", 0.1667, 0.1667, 0.4808], ["N", 0.3333, 0.5, 0.4808], ["N", 0.5, 0.8333, 0.4808], ["N", 0.5, 0.3333, 0.4808], ["N", 0.6667, 0.6667, 0.4808], ["N", 0.8333, 1.0, 0.4808], ["N", 0.6667, 0.1667, 0.4808], ["N", 0.8333, 0.5, 0.4808], ["N", 0.0, 0.8333, 0.4808], ["N", 1.0, 0.3333, 0.4808], ["Ga", 0.1667, 0.6667, 0.4385], ["Ga", 0.3333, 1.0, 0.4385], ["Ga", 0.1667, 0.1667, 0.4385], ["Ga", 0.3333, 0.5, 0.4385], ["Ga", 0.5, 0.8333, 0.4385], ["Ga", 0.5, 0.3333, 0.4385], ["Ga", 0.6667, 0.6667, 0.4385], ["Ga", 0.8333, 1.0, 0.4385], ["Ga", 0.6667, 0.1667, 0.4385], ["Ga", 0.8333, 0.5, 0.4385], ["Ga", 0.0, 0.8333, 0.4385], ["Ga", 1.0, 0.3333, 0.4385], ["N", 0.0, 0.5, 0.4246], ["N", 0.1667, 0.8333, 0.4246], ["N", 0.0, 0.0, 0.4246], ["N", 0.1667, 0.3333, 0.4246], ["N", 0.3333, 0.6667, 0.4246], ["N", 0.3333, 0.1667, 0.4246], ["N", 0.5, 0.5, 0.4246], ["N", 0.6667, 0.8333, 0.4246], ["N", 0.5, 0.0, 0.4246], ["N", 0.6667, 0.3333, 0.4246], ["N", 0.8333, 0.6667, 0.4246], ["N", 0.8333, 0.1667, 0.4246], ["Ga", 0.0, 0.5, 0.3823], ["Ga", 0.1667, 0.8333, 0.3823], ["Ga", 0.0, 0.0, 0.3823], ["Ga", 0.1667, 0.3333, 0.3823], ["Ga", 0.3333, 0.6667, 0.3823], ["Ga", 0.3333, 0.1667, 0.3823], ["Ga", 0.5, 0.5, 0.3823], ["Ga", 0.6667, 0.8333, 0.3823], ["Ga", 0.5, 0.0, 0.3823], ["Ga", 0.6667, 0.3333, 0.3823], ["Ga", 0.8333, 0.6667, 0.3823], ["Ga", 0.8333, 0.1667, 0.3823], ["N", 0.1667, 0.6667, 0.3684], ["N", 0.3333, 1.0, 0.3684], ["N", 0.1667, 0.1667, 0.3684], ["N", 0.3333, 0.5, 0.3684], ["N", 0.5, 0.8333, 0.3684], ["N", 0.5, 0.3333, 0.3684], ["N", 0.6667, 0.6667, 0.3684], ["N", 0.8333, 1.0, 0.3684], ["N", 0.6667, 0.1667, 0.3684], ["N", 0.8333, 0.5, 0.3684], ["N", 0.0, 0.8333, 0.3684], ["N", 1.0, 0.3333, 0.3684], ["H", 0.3333, 1.0, 0.3464], ["H", 0.1667, 0.1667, 0.3464], ["H", 0.3333, 0.5, 0.3464], ["H", 0.5, 0.8333, 0.3464], ["H", 0.6667, 0.6667, 0.3464], ["H", 0.6667, 0.1667, 0.3464], ["H", 0.8333, 0.5, 0.3464], ["H", 0.0, 0.8333, 0.3464], ["H", 1.0, 0.3333, 0.3464], ["Ga", 0.0061, 0.5093, 0.9974], ["Ga", 0.1972, 0.8577, 0.9996], ["Ga", 0.0118, 0.0056, 0.0054], ["Ga", 0.1745, 0.3463, 0.0003], ["Ga", 0.3406, 0.6737, 0.0003], ["Ga", 0.3439, 0.177, 0.0082], ["Ga", 0.5122, 0.5128, 0.996], ["Ga", 0.6823, 0.8423, 0.0004], ["Ga", 0.49, 0.9997, 0.9995], ["Ga", 0.6785, 0.3363, 0.9933], ["Ga", 0.8466, 0.6702, 0.9993], ["Ga", 0.8446, 0.1728, 0.9969], ["N", 0.1763, 0.6775, 0.0131], ["N", 0.3439, 0.0163, 0.0197], ["N", 0.1773, 0.1807, 0.0147], ["N", 0.3452, 0.5091, 0.0129], ["N", 0.5097, 0.8394, 0.0122], ["N", 0.513, 0.3453, 0.011], ["N", 0.6775, 0.6728, 0.0133], ["N", 0.8431, 0.0089, 0.0147], ["N", 0.6696, 0.1655, 0.0104], ["N", 0.8368, 0.4994, 0.0129], ["N", 0.0167, 0.8377, 0.0145], ["N", 0.0059, 0.3417, 0.0134], ["Ga", 0.167, 0.6674, 0.0555], ["Ga", 0.3336, 0.9997, 0.0596], ["Ga", 0.1674, 0.169, 0.0577], ["Ga", 0.3357, 0.5015, 0.0556], ["Ga", 0.5014, 0.8343, 0.0557], ["Ga", 0.5056, 0.3381, 0.0556], ["Ga", 0.6682, 0.6672, 0.0555], ["Ga", 0.8332, 0.0017, 0.0566], ["Ga", 0.6671, 0.167, 0.0542], ["Ga", 0.8338, 0.4992, 0.055], ["Ga", 0.0019, 0.8319, 0.0564], ["Ga", 0.9998, 0.3344, 0.0555], ["N", 0.0, 0.5, 0.07], ["N", 0.1667, 0.8333, 0.07], ["N", 0.0, 0.0, 0.07], ["N", 0.1667, 0.3333, 0.07], ["N", 0.3333, 0.6667, 0.07], ["N", 0.3333, 0.1667, 0.07], ["N", 0.5, 0.5, 0.07], ["N", 0.6667, 0.8333, 0.07], ["N", 0.5, 0.0, 0.07], ["N", 0.6667, 0.3333, 0.07], ["N", 0.8333, 0.6667, 0.07], ["N", 0.8333, 0.1667, 0.07], ["Ga", 0.0, 0.5, 0.1124], ["Ga", 0.1667, 0.8333, 0.1124], ["Ga", 0.0, 0.0, 0.1124], ["Ga", 0.1667, 0.3333, 0.1124], ["Ga", 0.3333, 0.6667, 0.1124], ["Ga", 0.3333, 0.1667, 0.1124], ["Ga", 0.5, 0.5, 0.1124], ["Ga", 0.6667, 0.8333, 0.1124], ["Ga", 0.5, 0.0, 0.1124], ["Ga", 0.6667, 0.3333, 0.1124], ["Ga", 0.8333, 0.6667, 0.1124], ["Ga", 0.8333, 0.1667, 0.1124], ["N", 0.1667, 0.6667, 0.1262], ["N", 0.3333, 1.0, 0.1262], ["N", 0.1667, 0.1667, 0.1262], ["N", 0.3333, 0.5, 0.1262], ["N", 0.5, 0.8333, 0.1262], ["N", 0.5, 0.3333, 0.1262], ["N", 0.6667, 0.6667, 0.1262], ["N", 0.8333, 1.0, 0.1262], ["N", 0.6667, 0.1667, 0.1262], ["N", 0.8333, 0.5, 0.1262], ["N", 0.0, 0.8333, 0.1262], ["N", 1.0, 0.3333, 0.1262], ["Ga", 0.1667, 0.6667, 0.1686], ["Ga", 0.3333, 1.0, 0.1686], ["Ga", 0.1667, 0.1667, 0.1686], ["Ga", 0.3333, 0.5, 0.1686], ["Ga", 0.5, 0.8333, 0.1686], ["Ga", 0.5, 0.3333, 0.1686], ["Ga", 0.6667, 0.6667, 0.1686], ["Ga", 0.8333, 1.0, 0.1686], ["Ga", 0.6667, 0.1667, 0.1686], ["Ga", 0.8333, 0.5, 0.1686], ["Ga", 0.0, 0.8333, 0.1686], ["Ga", 1.0, 0.3333, 0.1686], ["N", 0.0, 0.5, 0.1824], ["N", 0.1667, 0.8333, 0.1824], ["N", 0.0, 0.0, 0.1824], ["N", 0.1667, 0.3333, 0.1824], ["N", 0.3333, 0.6667, 0.1824], ["N", 0.3333, 0.1667, 0.1824], ["N", 0.5, 0.5, 0.1824], ["N", 0.6667, 0.8333, 0.1824], ["N", 0.5, 0.0, 0.1824], ["N", 0.6667, 0.3333, 0.1824], ["N", 0.8333, 0.6667, 0.1824], ["N", 0.8333, 0.1667, 0.1824], ["Ga", 0.0, 0.5, 0.2248], ["Ga", 0.1667, 0.8333, 0.2248], ["Ga", 0.0, 0.0, 0.2248], ["Ga", 0.1667, 0.3333, 0.2248], ["Ga", 0.3333, 0.6667, 0.2248], ["Ga", 0.3333, 0.1667, 0.2248], ["Ga", 0.5, 0.5, 0.2248], ["Ga", 0.6667, 0.8333, 0.2248], ["Ga", 0.5, 0.0, 0.2248], ["Ga", 0.6667, 0.3333, 0.2248], ["Ga", 0.8333, 0.6667, 0.2248], ["Ga", 0.8333, 0.1667, 0.2248], ["N", 0.1667, 0.6667, 0.2386], ["N", 0.3333, 1.0, 0.2386], ["N", 0.1667, 0.1667, 0.2386], ["N", 0.3333, 0.5, 0.2386], ["N", 0.5, 0.8333, 0.2386], ["N", 0.5, 0.3333, 0.2386], ["N", 0.6667, 0.6667, 0.2386], ["N", 0.8333, 1.0, 0.2386], ["N", 0.6667, 0.1667, 0.2386], ["N", 0.8333, 0.5, 0.2386], ["N", 0.0, 0.8333, 0.2386], ["N", 1.0, 0.3333, 0.2386], ["H", 0.3333, 1.0, 0.2607], ["H", 0.1667, 0.1667, 0.2607], ["H", 0.3333, 0.5, 0.2607], ["H", 0.5, 0.8333, 0.2607], ["H", 0.6667, 0.6667, 0.2607], ["H", 0.6667, 0.1667, 0.2607], ["H", 0.8333, 0.5, 0.2607], ["H", 0.0, 0.8333, 0.2607], ["H", 1.0, 0.3333, 0.2607], ["Ho", 0.8279, 0.1021, 0.8609], ["O", 0.6556, 0.891, 0.8651], ["O", 0.6848, 0.9872, 0.7166], ["Ho", 0.5534, 0.655, 0.8552], ["Al", 0.8994, 0.8712, 0.8279], ["Ho", 0.5328, 0.1159, 0.9317], ["N", 0.1709, 0.6502, 0.7567], ["N", 0.9461, 0.72, 0.7694], ["Al", 0.3657, 0.1776, 0.7624], ["O", 0.9901, 0.8321, 0.699], ["N", 0.7381, 0.706, 0.8182], ["O", 0.657, 0.1019, 0.7773], ["Al", 0.0647, 0.9125, 0.7722], ["Al", 0.7954, 0.6132, 0.7926], ["N", 0.7025, 0.201, 0.8381], ["N", 0.2569, 0.9855, 0.7665], ["O", 0.9447, 0.459, 0.6501], ["Ho", 0.5479, 0.0837, 0.7228], ["Ho", 0.4847, 0.9342, 0.8731], ["N", 0.6799, 0.3259, 0.9522], ["O", 0.4071, 0.1047, 0.8952], ["Ho", 0.9525, 0.3995, 0.8209], ["O", 0.0729, 0.9534, 0.81], ["N", 0.4469, 0.8809, 0.7465], ["Al", 0.6546, 0.3868, 0.7087], ["O", 0.2472, 0.7734, 0.6961], ["O", 0.8841, 0.1831, 0.9576], ["Al", 0.1791, 0.5131, 0.9441], ["Al", 0.5978, 0.6801, 0.7901], ["Al", 0.782, 0.2996, 0.6601], ["O", 0.8315, 0.6463, 0.648], ["O", 0.674, 0.8311, 0.6471], ["O", 0.9029, 0.6313, 0.9044], ["Ho", 0.8893, 0.3256, 0.9247], ["N", 0.0248, 0.5259, 0.9566], ["O", 0.184, 0.3668, 0.96], ["Al", 0.7159, 0.3075, 0.8702], ["Al", 0.3194, 0.8264, 0.6612], ["Al", 0.3461, 0.3334, 0.6622], ["N", 0.5354, 0.2815, 0.7397], ["O", 0.9723, 0.2005, 0.8984], ["N", 0.1499, 0.4985, 0.9056], ["Al", 0.5373, 0.9171, 0.7812], ["Ho", 0.4397, 0.4469, 0.729], ["Al", 0.8836, 0.8549, 0.9507], ["N", 0.427, 0.6266, 0.8066], ["N", 0.8655, 0.6861, 0.9585], ["N", 0.4817, 0.8893, 0.919], ["O", 0.413, 0.4354, 0.8698], ["Ho", 0.1654, 0.015, 0.6771], ["N", 0.3339, 0.1759, 0.6461], ["N", 0.008, 0.3182, 0.7774], ["O", 0.2457, 0.2566, 0.6988], ["Ho", 0.5503, 0.7359, 0.9312], ["Ho", 0.9982, 0.6553, 0.6781], ["O", 0.2403, 0.2106, 0.9036], ["O", 0.8144, 0.547, 0.7146], ["Al", 0.4091, 0.2706, 0.8788], ["O", 0.332, 0.67, 0.9575], ["O", 0.4863, 0.2239, 0.795], ["O", 0.9567, 0.8474, 0.862], ["O", 0.3128, 0.6786, 0.6469], ["Ho", 0.0839, 0.1798, 0.8034], ["Ho", 0.1895, 0.3594, 0.8778], ["O", 0.6418, 0.8373, 0.7685], ["Al", 0.1276, 0.1871, 0.7322], ["Ho", 0.2464, 0.5049, 0.7738], ["Ho", 0.8458, 0.0999, 0.7532], ["Al", 0.4684, 0.1401, 0.6579], ["O", 0.5295, 0.5418, 0.9558], ["O", 0.6788, 0.6835, 0.8993], ["O", 0.9003, 0.4357, 0.8675], ["O", 0.1692, 0.8394, 0.6482], ["O", 0.5389, 0.4251, 0.6897], ["O", 0.6026, 0.3645, 0.8847], ["Ho", 0.9487, 0.5123, 0.7507], ["Ho", 0.8341, 0.754, 0.7326], ["O", 0.9524, 0.9124, 0.9154], ["Ho", 0.178, 0.9857, 0.889], ["O", 0.4667, 0.9837, 0.6458], ["O", 0.9987, 0.0129, 0.6506], ["O", 0.4702, 0.4879, 0.643], ["O", 0.0259, 0.0015, 0.9663], ["Al", 0.5465, 0.7932, 0.7304], ["N", 0.3737, 0.6034, 0.7282], ["N", 0.6258, 0.5587, 0.7664], ["O", 0.8839, 0.0206, 0.8215], ["O", 0.3976, 0.0678, 0.6919], ["O", 0.4184, 0.883, 0.811], ["O", 0.7041, 0.1814, 0.897], ["O", 0.1985, 0.3433, 0.6467], ["O", 0.149, 0.5957, 0.8264], ["Al", 0.3217, 0.818, 0.9398], ["O", 0.9825, 0.1864, 0.7124], ["O", 0.3744, 0.7032, 0.8626], ["O", 0.0608, 0.5069, 0.7064], ["N", 0.2708, 0.2812, 0.761], ["O", 0.2901, 0.1535, 0.8501], ["O", 0.6306, 0.2822, 0.644], ["Al", 0.2332, 0.639, 0.719], ["Ho", 0.1102, 0.6342, 0.8767], ["Ho", 0.056, 0.3445, 0.6771], ["Al", 0.8616, 0.7628, 0.8928], ["Al", 0.997, 0.6611, 0.9388], ["Ho", 0.6708, 0.4991, 0.9288], ["O", 0.0527, 0.2872, 0.8397], ["Al", 0.6529, 0.224, 0.8027], ["Ho", 0.2924, 0.0032, 0.821], ["O", 0.6521, 0.737, 0.7089], ["O", 0.2461, 0.8704, 0.8594], ["Ho", 0.8127, 0.9958, 0.6761], ["O", 0.7241, 0.8522, 0.96], ["O", 0.7186, 0.2782, 0.6963], ["O", 0.1633, 0.7838, 0.9214], ["Al", 0.334, 0.7021, 0.8256], ["Al", 0.6069, 0.387, 0.7726], ["N", 0.7722, 0.4231, 0.7906], ["Ho", 0.0664, 0.1648, 0.9357], ["Al", 0.2748, 0.8364, 0.757], ["N", 0.9996, 0.019, 0.7533], ["N", 0.3514, 0.9465, 0.9677], ["Ho", 0.6478, 0.6379, 0.6662], ["N", 0.8439, 0.1802, 0.6519]]}, "structure_after_r2scan": {"lattice_angstrom": [[9.567, 5.524, 0.0], [-9.567, 5.524, 0.0], [0.0, 0.0, 46.22]], "sites_fractional": [["Ga", 0.9882, 0.4893, 0.6087], ["Ga", 0.1597, 0.8293, 0.6068], ["Ga", 0.995, 0.9978, 0.6103], ["Ga", 0.1638, 0.3301, 0.6066], ["Ga", 0.3264, 0.6603, 0.6076], ["Ga", 0.3239, 0.1611, 0.6056], ["Ga", 0.4889, 0.4916, 0.6048], ["Ga", 0.6625, 0.8289, 0.6078], ["Ga", 0.4939, 0.9905, 0.6052], ["Ga", 0.6542, 0.3225, 0.6044], ["Ga", 0.8299, 0.6593, 0.6088], ["Ga", 0.8315, 0.1604, 0.6105], ["N", 0.1547, 0.6585, 0.5942], ["N", 0.3272, 0.9938, 0.5923], ["N", 0.1574, 0.1612, 0.5928], ["N", 0.3261, 0.4971, 0.5921], ["N", 0.4957, 0.8258, 0.593], ["N", 0.4928, 0.3277, 0.5915], ["N", 0.6624, 0.6602, 0.5944], ["N", 0.8299, 0.9962, 0.5944], ["N", 0.6638, 0.1583, 0.5932], ["N", 0.8252, 0.4913, 0.5937], ["N", 0.9932, 0.83, 0.5946], ["N", 0.9953, 0.3287, 0.5944], ["Ga", 0.1648, 0.6653, 0.5515], ["Ga", 0.3325, 0.9993, 0.5505], ["Ga", 0.1647, 0.1656, 0.551], ["Ga", 0.332, 0.4999, 0.5504], ["Ga", 0.4998, 0.8321, 0.5509], ["Ga", 0.4991, 0.3327, 0.5499], ["Ga", 0.6668, 0.6663, 0.5515], ["Ga", 0.8336, 0.0003, 0.5519], ["Ga", 0.6673, 0.165, 0.551], ["Ga", 0.8331, 0.4997, 0.5512], ["Ga", 0.999, 0.8337, 0.5518], ["Ga", 0.9992, 0.3327, 0.5517], ["N", 0.0, 0.5, 0.537], ["N", 0.1667, 0.8333, 0.537], ["N", 0.0, 0.0, 0.537], ["N", 0.1667, 0.3333, 0.537], ["N", 0.3333, 0.6667, 0.537], ["N", 0.3333, 0.1667, 0.537], ["N", 0.5, 0.5, 0.537], ["N", 0.6667, 0.8333, 0.537], ["N", 0.5, 0.0, 0.537], ["N", 0.6667, 0.3333, 0.537], ["N", 0.8333, 0.6667, 0.537], ["N", 0.8333, 0.1667, 0.537], ["Ga", 0.0, 0.5, 0.4947], ["Ga", 0.1667, 0.8333, 0.4947], ["Ga", 0.0, 0.0, 0.4947], ["Ga", 0.1667, 0.3333, 0.4947], ["Ga", 0.3333, 0.6667, 0.4947], ["Ga", 0.3333, 0.1667, 0.4947], ["Ga", 0.5, 0.5, 0.4947], ["Ga", 0.6667, 0.8333, 0.4947], ["Ga", 0.5, 0.0, 0.4947], ["Ga", 0.6667, 0.3333, 0.4947], ["Ga", 0.8333, 0.6667, 0.4947], ["Ga", 0.8333, 0.1667, 0.4947], ["N", 0.1667, 0.6667, 0.4808], ["N", 0.3333, 1.0, 0.4808], ["N", 0.1667, 0.1667, 0.4808], ["N", 0.3333, 0.5, 0.4808], ["N", 0.5, 0.8333, 0.4808], ["N", 0.5, 0.3333, 0.4808], ["N", 0.6667, 0.6667, 0.4808], ["N", 0.8333, 1.0, 0.4808], ["N", 0.6667, 0.1667, 0.4808], ["N", 0.8333, 0.5, 0.4808], ["N", 0.0, 0.8333, 0.4808], ["N", 1.0, 0.3333, 0.4808], ["Ga", 0.1667, 0.6667, 0.4385], ["Ga", 0.3333, 1.0, 0.4385], ["Ga", 0.1667, 0.1667, 0.4385], ["Ga", 0.3333, 0.5, 0.4385], ["Ga", 0.5, 0.8333, 0.4385], ["Ga", 0.5, 0.3333, 0.4385], ["Ga", 0.6667, 0.6667, 0.4385], ["Ga", 0.8333, 1.0, 0.4385], ["Ga", 0.6667, 0.1667, 0.4385], ["Ga", 0.8333, 0.5, 0.4385], ["Ga", 0.0, 0.8333, 0.4385], ["Ga", 1.0, 0.3333, 0.4385], ["N", 0.0, 0.5, 0.4246], ["N", 0.1667, 0.8333, 0.4246], ["N", 0.0, 0.0, 0.4246], ["N", 0.1667, 0.3333, 0.4246], ["N", 0.3333, 0.6667, 0.4246], ["N", 0.3333, 0.1667, 0.4246], ["N", 0.5, 0.5, 0.4246], ["N", 0.6667, 0.8333, 0.4246], ["N", 0.5, 0.0, 0.4246], ["N", 0.6667, 0.3333, 0.4246], ["N", 0.8333, 0.6667, 0.4246], ["N", 0.8333, 0.1667, 0.4246], ["Ga", 0.0, 0.5, 0.3823], ["Ga", 0.1667, 0.8333, 0.3823], ["Ga", 0.0, 0.0, 0.3823], ["Ga", 0.1667, 0.3333, 0.3823], ["Ga", 0.3333, 0.6667, 0.3823], ["Ga", 0.3333, 0.1667, 0.3823], ["Ga", 0.5, 0.5, 0.3823], ["Ga", 0.6667, 0.8333, 0.3823], ["Ga", 0.5, 0.0, 0.3823], ["Ga", 0.6667, 0.3333, 0.3823], ["Ga", 0.8333, 0.6667, 0.3823], ["Ga", 0.8333, 0.1667, 0.3823], ["N", 0.1667, 0.6667, 0.3684], ["N", 0.3333, 1.0, 0.3684], ["N", 0.1667, 0.1667, 0.3684], ["N", 0.3333, 0.5, 0.3684], ["N", 0.5, 0.8333, 0.3684], ["N", 0.5, 0.3333, 0.3684], ["N", 0.6667, 0.6667, 0.3684], ["N", 0.8333, 1.0, 0.3684], ["N", 0.6667, 0.1667, 0.3684], ["N", 0.8333, 0.5, 0.3684], ["N", 0.0, 0.8333, 0.3684], ["N", 1.0, 0.3333, 0.3684], ["H", 0.3333, 1.0, 0.3464], ["H", 0.1667, 0.1667, 0.3464], ["H", 0.3333, 0.5, 0.3464], ["H", 0.5, 0.8333, 0.3464], ["H", 0.6667, 0.6667, 0.3464], ["H", 0.6667, 0.1667, 0.3464], ["H", 0.8333, 0.5, 0.3464], ["H", 0.0, 0.8333, 0.3464], ["H", 1.0, 0.3333, 0.3464], ["Ga", 0.0025, 0.5068, 0.9974], ["Ga", 0.1946, 0.8558, 0.9995], ["Ga", 0.008, 0.0029, 0.0049], ["Ga", 0.1714, 0.3441, 0.9999], ["Ga", 0.3368, 0.671, 0.9998], ["Ga", 0.3414, 0.1752, 0.0078], ["Ga", 0.5096, 0.5113, 0.9961], ["Ga", 0.6789, 0.8407, 0.0001], ["Ga", 0.4866, 0.9976, 0.9995], ["Ga", 0.6752, 0.3344, 0.9933], ["Ga", 0.8429, 0.6676, 0.9991], ["Ga", 0.8415, 0.1716, 0.997], ["N", 0.1739, 0.6756, 0.0131], ["N", 0.3413, 0.0146, 0.0197], ["N", 0.174, 0.1781, 0.0143], ["N", 0.3421, 0.507, 0.0128], ["N", 0.5064, 0.837, 0.012], ["N", 0.5103, 0.344, 0.0113], ["N", 0.6751, 0.672, 0.0133], ["N", 0.8402, 0.0071, 0.0145], ["N", 0.6669, 0.1636, 0.0106], ["N", 0.8343, 0.498, 0.0131], ["N", 0.0141, 0.8361, 0.0142], ["N", 0.0037, 0.34, 0.0134], ["Ga", 0.1666, 0.6672, 0.0554], ["Ga", 0.3335, 0.9997, 0.0595], ["Ga", 0.167, 0.1688, 0.0573], ["Ga", 0.3353, 0.5013, 0.0555], ["Ga", 0.5009, 0.8339, 0.0555], ["Ga", 0.5052, 0.338, 0.0555], ["Ga", 0.668, 0.6672, 0.0554], ["Ga", 0.8327, 0.0015, 0.0564], ["Ga", 0.6667, 0.1667, 0.0541], ["Ga", 0.8334, 0.4991, 0.055], ["Ga", 0.0018, 0.8317, 0.0561], ["Ga", 0.9995, 0.3343, 0.0554], ["N", 0.0, 0.5, 0.07], ["N", 0.1667, 0.8333, 0.07], ["N", 0.0, 0.0, 0.07], ["N", 0.1667, 0.3333, 0.07], ["N", 0.3333, 0.6667, 0.07], ["N", 0.3333, 0.1667, 0.07], ["N", 0.5, 0.5, 0.07], ["N", 0.6667, 0.8333, 0.07], ["N", 0.5, 0.0, 0.07], ["N", 0.6667, 0.3333, 0.07], ["N", 0.8333, 0.6667, 0.07], ["N", 0.8333, 0.1667, 0.07], ["Ga", 0.0, 0.5, 0.1124], ["Ga", 0.1667, 0.8333, 0.1124], ["Ga", 0.0, 0.0, 0.1124], ["Ga", 0.1667, 0.3333, 0.1124], ["Ga", 0.3333, 0.6667, 0.1124], ["Ga", 0.3333, 0.1667, 0.1124], ["Ga", 0.5, 0.5, 0.1124], ["Ga", 0.6667, 0.8333, 0.1124], ["Ga", 0.5, 0.0, 0.1124], ["Ga", 0.6667, 0.3333, 0.1124], ["Ga", 0.8333, 0.6667, 0.1124], ["Ga", 0.8333, 0.1667, 0.1124], ["N", 0.1667, 0.6667, 0.1262], ["N", 0.3333, 1.0, 0.1262], ["N", 0.1667, 0.1667, 0.1262], ["N", 0.3333, 0.5, 0.1262], ["N", 0.5, 0.8333, 0.1262], ["N", 0.5, 0.3333, 0.1262], ["N", 0.6667, 0.6667, 0.1262], ["N", 0.8333, 1.0, 0.1262], ["N", 0.6667, 0.1667, 0.1262], ["N", 0.8333, 0.5, 0.1262], ["N", 0.0, 0.8333, 0.1262], ["N", 1.0, 0.3333, 0.1262], ["Ga", 0.1667, 0.6667, 0.1686], ["Ga", 0.3333, 1.0, 0.1686], ["Ga", 0.1667, 0.1667, 0.1686], ["Ga", 0.3333, 0.5, 0.1686], ["Ga", 0.5, 0.8333, 0.1686], ["Ga", 0.5, 0.3333, 0.1686], ["Ga", 0.6667, 0.6667, 0.1686], ["Ga", 0.8333, 1.0, 0.1686], ["Ga", 0.6667, 0.1667, 0.1686], ["Ga", 0.8333, 0.5, 0.1686], ["Ga", 0.0, 0.8333, 0.1686], ["Ga", 1.0, 0.3333, 0.1686], ["N", 0.0, 0.5, 0.1824], ["N", 0.1667, 0.8333, 0.1824], ["N", 0.0, 0.0, 0.1824], ["N", 0.1667, 0.3333, 0.1824], ["N", 0.3333, 0.6667, 0.1824], ["N", 0.3333, 0.1667, 0.1824], ["N", 0.5, 0.5, 0.1824], ["N", 0.6667, 0.8333, 0.1824], ["N", 0.5, 0.0, 0.1824], ["N", 0.6667, 0.3333, 0.1824], ["N", 0.8333, 0.6667, 0.1824], ["N", 0.8333, 0.1667, 0.1824], ["Ga", 0.0, 0.5, 0.2248], ["Ga", 0.1667, 0.8333, 0.2248], ["Ga", 0.0, 0.0, 0.2248], ["Ga", 0.1667, 0.3333, 0.2248], ["Ga", 0.3333, 0.6667, 0.2248], ["Ga", 0.3333, 0.1667, 0.2248], ["Ga", 0.5, 0.5, 0.2248], ["Ga", 0.6667, 0.8333, 0.2248], ["Ga", 0.5, 0.0, 0.2248], ["Ga", 0.6667, 0.3333, 0.2248], ["Ga", 0.8333, 0.6667, 0.2248], ["Ga", 0.8333, 0.1667, 0.2248], ["N", 0.1667, 0.6667, 0.2386], ["N", 0.3333, 1.0, 0.2386], ["N", 0.1667, 0.1667, 0.2386], ["N", 0.3333, 0.5, 0.2386], ["N", 0.5, 0.8333, 0.2386], ["N", 0.5, 0.3333, 0.2386], ["N", 0.6667, 0.6667, 0.2386], ["N", 0.8333, 1.0, 0.2386], ["N", 0.6667, 0.1667, 0.2386], ["N", 0.8333, 0.5, 0.2386], ["N", 0.0, 0.8333, 0.2386], ["N", 1.0, 0.3333, 0.2386], ["H", 0.3333, 1.0, 0.2607], ["H", 0.1667, 0.1667, 0.2607], ["H", 0.3333, 0.5, 0.2607], ["H", 0.5, 0.8333, 0.2607], ["H", 0.6667, 0.6667, 0.2607], ["H", 0.6667, 0.1667, 0.2607], ["H", 0.8333, 0.5, 0.2607], ["H", 0.0, 0.8333, 0.2607], ["H", 1.0, 0.3333, 0.2607], ["Ho", 0.8146, 0.0913, 0.8616], ["O", 0.6456, 0.8806, 0.8668], ["O", 0.6795, 0.9788, 0.7162], ["Ho", 0.5417, 0.6477, 0.8554], ["Al", 0.8888, 0.8588, 0.8283], ["Ho", 0.5256, 0.1091, 0.9316], ["N", 0.17, 0.6391, 0.7594], ["N", 0.9382, 0.7091, 0.7707], ["Al", 0.358, 0.1645, 0.7628], ["O", 0.9846, 0.8201, 0.6993], ["N", 0.7252, 0.6938, 0.8187], ["O", 0.65, 0.0877, 0.778], ["Al", 0.0583, 0.9024, 0.7726], ["Al", 0.7846, 0.601, 0.7932], ["N", 0.6734, 0.1734, 0.8398], ["N", 0.2501, 0.974, 0.7683], ["O", 0.9402, 0.4507, 0.6508], ["Ho", 0.5371, 0.0697, 0.7227], ["Ho", 0.4742, 0.9246, 0.8737], ["N", 0.6713, 0.3201, 0.9525], ["O", 0.3924, 0.0981, 0.8977], ["Ho", 0.9446, 0.39, 0.8211], ["O", 0.0632, 0.9468, 0.8103], ["N", 0.4378, 0.8656, 0.7453], ["Al", 0.6573, 0.3783, 0.7108], ["O", 0.2375, 0.7601, 0.6951], ["O", 0.8772, 0.1806, 0.9576], ["Al", 0.1708, 0.5075, 0.9436], ["Al", 0.5861, 0.6641, 0.7903], ["Al", 0.776, 0.2898, 0.6609], ["O", 0.8266, 0.6384, 0.6488], ["O", 0.6719, 0.8239, 0.6476], ["O", 0.8943, 0.6193, 0.9044], ["Ho", 0.8801, 0.3189, 0.9244], ["N", 0.0179, 0.5204, 0.9567], ["O", 0.1757, 0.3611, 0.9595], ["Al", 0.6996, 0.2936, 0.8705], ["Al", 0.3132, 0.8169, 0.661], ["Al", 0.3257, 0.3175, 0.6614], ["N", 0.5313, 0.2676, 0.7406], ["O", 0.9596, 0.1923, 0.8987], ["N", 0.1364, 0.4911, 0.9052], ["Al", 0.5333, 0.9038, 0.7795], ["Ho", 0.437, 0.4352, 0.729], ["Al", 0.8756, 0.8488, 0.9501], ["N", 0.4133, 0.6107, 0.8062], ["N", 0.8581, 0.6802, 0.9583], ["N", 0.4743, 0.882, 0.9191], ["O", 0.4009, 0.4314, 0.8724], ["Ho", 0.1583, 0.9992, 0.677], ["N", 0.3249, 0.165, 0.6459], ["N", 0.9995, 0.304, 0.7781], ["O", 0.2403, 0.2465, 0.6982], ["Ho", 0.5449, 0.7298, 0.9305], ["Ho", 0.995, 0.6444, 0.6797], ["O", 0.225, 0.2021, 0.9041], ["O", 0.8182, 0.5384, 0.7166], ["Al", 0.3956, 0.2643, 0.8806], ["O", 0.3248, 0.6639, 0.9571], ["O", 0.4775, 0.212, 0.7959], ["O", 0.9496, 0.8324, 0.8617], ["O", 0.3141, 0.6743, 0.6463], ["Ho", 0.0668, 0.1659, 0.8042], ["Ho", 0.1742, 0.3485, 0.8782], ["O", 0.6335, 0.8217, 0.7683], ["Al", 0.1217, 0.174, 0.7321], ["Ho", 0.241, 0.4855, 0.7723], ["Ho", 0.8409, 0.0917, 0.7521], ["Al", 0.4614, 0.133, 0.6582], ["O", 0.5254, 0.5385, 0.9559], ["O", 0.6705, 0.6741, 0.8992], ["O", 0.8841, 0.4197, 0.8669], ["O", 0.162, 0.8291, 0.6481], ["O", 0.5514, 0.4267, 0.6919], ["O", 0.5896, 0.3536, 0.8857], ["Ho", 0.9484, 0.5089, 0.7524], ["Ho", 0.8304, 0.7425, 0.7328], ["O", 0.9442, 0.9025, 0.9148], ["Ho", 0.1682, 0.9776, 0.8893], ["O", 0.4589, 0.9765, 0.6456], ["O", 0.9953, 0.0031, 0.6507], ["O", 0.462, 0.4738, 0.6445], ["O", 0.0163, 0.9961, 0.9658], ["Al", 0.5408, 0.7806, 0.7299], ["N", 0.3685, 0.5904, 0.7281], ["N", 0.6168, 0.5438, 0.767], ["O", 0.8718, 0.0081, 0.8233], ["O", 0.3901, 0.0581, 0.6918], ["O", 0.3827, 0.8553, 0.8041], ["O", 0.6934, 0.1727, 0.898], ["O", 0.1848, 0.3355, 0.6467], ["O", 0.1327, 0.5842, 0.8289], ["Al", 0.3146, 0.8127, 0.9397], ["O", 0.9791, 0.1792, 0.7126], ["O", 0.3704, 0.7026, 0.8606], ["O", 0.0588, 0.5021, 0.7084], ["N", 0.2642, 0.2686, 0.7602], ["O", 0.2796, 0.1475, 0.8515], ["O", 0.6254, 0.2734, 0.6445], ["Al", 0.2339, 0.6408, 0.7211], ["Ho", 0.0936, 0.6251, 0.8765], ["Ho", 0.0483, 0.3394, 0.6785], ["Al", 0.8525, 0.7513, 0.8924], ["Al", 0.9895, 0.6544, 0.9387], ["Ho", 0.6625, 0.4918, 0.929], ["O", 0.0392, 0.2747, 0.8402], ["Al", 0.6423, 0.2081, 0.8036], ["Ho", 0.2827, 0.0021, 0.8218], ["O", 0.6513, 0.7301, 0.709], ["O", 0.2421, 0.8679, 0.8594], ["Ho", 0.8102, 0.9875, 0.6764], ["O", 0.7161, 0.8467, 0.9594], ["O", 0.7166, 0.2679, 0.6972], ["O", 0.1552, 0.7781, 0.9214], ["Al", 0.3169, 0.6856, 0.8243], ["Al", 0.5989, 0.3726, 0.7737], ["N", 0.7641, 0.409, 0.792], ["Ho", 0.0558, 0.1596, 0.9359], ["Al", 0.28, 0.8246, 0.7655], ["N", 0.9903, 0.0059, 0.7527], ["N", 0.3459, 0.9421, 0.9678], ["Ho", 0.6421, 0.6279, 0.667], ["N", 0.8397, 0.1715, 0.6523]]}, "definitions": "The barrier for holes is the channel's valence edge less the insulator's, and that for electrons is the insulator's conduction edge less the channel's. By our own rule, the glass's valence edge passes over one filled level for every 20 anions, which in oxides usually puts it 0.2 to 0.7 eV under the highest, and with nitrogen can put it further. Its conduction edge passes over up to as many empty levels that are spread over fewer than ten atoms.", "run_times": ["r²SCAN and HSE06 on the channel's crystal in our DFT code (4 atoms): 11 s on 16 vCPUs (Intel Xeon).", "melt, quench and vibrations of the glass with PET-MAD, 6 runs (115 atoms): 997 to 1,130 s each on 4 vCPUs (Intel Xeon).", "r²SCAN relaxation of the glass in our DFT code, 6 runs (115 atoms): 181 to 377 s each on 16 vCPUs (AMD EPYC).", "levels of the glass in our DFT code, once with HSE06 and twice with dielectric-dependent PBE0, 6 runs (115 atoms): 211 to 402 s each on 16 vCPUs (AMD EPYC).", "melt and quench of the insulator on the channel with PET-MAD, 10 runs (291 atoms): 711 to 1,648 s each on 16 vCPUs (AMD EPYC, Intel Xeon).", "r²SCAN relaxation of the stack in our DFT code, 10 runs (381 atoms): 417 to 1,278 s each on 16 vCPUs (AMD EPYC, Intel Xeon)."]}